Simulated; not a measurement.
{"formula": "Sr5NbN4F2", "space_group": "Amm2", "property": "band gap", "method": {"name": "HSE06, without phonons or spin–orbit coupling", "program": "dft", "known_error": "We have no test on such magnets, and in our tests on 44 magnetic insulators of 3d metals HSE06 missed the measured gap by 0.7 eV on average."}, "notes": ["Whether the gap is direct is judged in the zone of the magnetic cell, which is twice as large as the crystal's primitive cell and folds its bands.", "The remaining notes are on the crystal's structure and ground state.", "r²SCAN can choose the wrong magnetic order, or give one to a crystal that really has none."], "structure": {"cell": {"a": 7.379, "b": 10.075, "c": 6.094}, "sites": [["Sr", "2a", 0, 0, 0], ["Sr", "8f", 0.2716, 0.1768, 0.4974], ["Nb", "2b", 0.5, 0, 0.0069], ["N", "4c", 0.2867, 0, 0.1982], ["N", "4e", 0.5, 0.1602, 0.8193], ["F", "4d", 0, 0.2267, 0.7985]], "relaxed_in": "r²SCAN", "starting_structure": "a calculated one from the Alexandria database"}, "values": {"band_gap_eV": 0.98, "gap_type": "indirect", "least_direct_gap_eV": 1.34}, "ground_state": {"method": "r²SCAN", "program": "dft", "energy_above_hull_meV_per_atom": 72, "band_gap_eV": 0.68, "magnetic_order": "antiferromagnetic"}, "notes_on_the_results": {"notes": ["The remaining notes are on the crystal's structure and ground state.", "Each spin is spread over several atoms or lies between them. The spin density's absolute value adds up to 0.93 μB per formula unit, and the moments within atomic spheres, without their signs, to 0.15. The state that counts as parallel spins has a net moment of 1.00 μB per formula unit."]}, "run_times": {"this_property": ["HSE06 single point with band energies (24 atoms, 18 k-points, bands at 8 k-points, spin-polarised): 2.0 min on 16 vCPUs (Intel Xeon).", "PBEsol+U single point (24 atoms, 8 k-points, spin-polarised): 15 s on 4 vCPUs (Intel Xeon).", "HSE06 single point (24 atoms, 18 k-points, spin-polarised): 4.8 min on 16 vCPUs (Intel Xeon).", "Together these used 1.8 vCPU-hours."]}}